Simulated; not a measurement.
{"formula": "Sr2IrSn6", "space_group": "Amm2", "property": "Mössbauer parameters", "of": {"nucleus": "119Sn"}, "method": {"name": "r²SCAN", "program": "dft", "known_error": "In our tests its isomer shifts missed 27 measured ones by 0.12 mm/s on average, and its splittings were typically a quarter off, and too large for tin(II)."}, "notes": ["The parameters are for atoms at rest. Velocities are for the γ ray of 23.87 keV. The splitting has the sign of eQVzz, for the excited level's tabulated quadrupole moment Q of −132 mb (Stone, IAEA, INDC(NDS)-0833, 2021). A site's number counts its element's sites in the structure's order.", "The isomer shift is against CaSnO₃ or SnO₂, from the density at the nucleus by a straight line that is fitted to the measured shifts of 27 sites. How well it ranks similar crystals hasn't been tested.", "Spin–orbit coupling is left out, which can move the gradients at and beside Ir and Sn. In our tests it moved some heavy elements' by next to nothing, and Bi's in Bi₂Se₃ by over half.", "The remaining notes are on the crystal's structure and ground state.", "r²SCAN puts grey tin, the reference for Sn, about 0.1 eV per atom too far below white tin, the metal (against the real difference in Mehl et al., arXiv:2010.07168). So a metal's formation energy can be about 0.1 eV too high for each Sn atom, as our fit to measured intermetallics also finds, with a wide scatter. That changes its energy above the hull only where elemental Sn is a competing phase."], "values": {"sites": {"Sn1": {"isomer_shift_mm_per_s": 1.94, "quadrupole_splitting_mm_per_s": -1.82, "Vzz_1e21_V_per_m2": 21.9, "asymmetry": 0.08, "Vzz_axis": "along b"}, "Sn2": {"isomer_shift_mm_per_s": 2.36, "quadrupole_splitting_mm_per_s": 1.31, "Vzz_1e21_V_per_m2": -15.7, "asymmetry": 0.2, "Vzz_axis": "along c (towards a neighbouring Sn)"}, "Sn3": {"isomer_shift_mm_per_s": 1.98, "quadrupole_splitting_mm_per_s": -1.76, "Vzz_1e21_V_per_m2": 21.0, "asymmetry": 0.2, "Vzz_axis": "along a"}, "Sn4": {"isomer_shift_mm_per_s": 2.37, "quadrupole_splitting_mm_per_s": 1.31, "Vzz_1e21_V_per_m2": -15.2, "asymmetry": 0.46, "Vzz_axis": "along c (towards a neighbouring Sn)"}, "Sn5": {"isomer_shift_mm_per_s": 1.89, "quadrupole_splitting_mm_per_s": 0.79, "Vzz_1e21_V_per_m2": -9.29, "asymmetry": 0.41, "Vzz_axis": "along c (towards a neighbouring Ir)"}, "Sn6": {"isomer_shift_mm_per_s": 2.2, "quadrupole_splitting_mm_per_s": -0.68, "Vzz_1e21_V_per_m2": 8.08, "asymmetry": 0.28, "Vzz_axis": "along b"}}, "mean_isomer_shift_mm_per_s": 2.12}, "structure": {"cell": {"a": 4.601, "b": 4.455, "c": 25.355}, "sites": [["Sr", "2a", 0, 0, 0], ["Sr", "2a", 0, 0, 0.3305], ["Ir", "2b", 0.5, 0, 0.5534], ["Sn", "2a", 0, 0, 0.6082], ["Sn", "2a", 0, 0, 0.7216], ["Sn", "2b", 0.5, 0, 0.1102], ["Sn", "2b", 0.5, 0, 0.2242], ["Sn", "2b", 0.5, 0, 0.4511], ["Sn", "2b", 0.5, 0, 0.8815]], "relaxed_in": "r²SCAN", "starting_structure": "a calculated one from the Alexandria database"}, "ground_state": {"method": "r²SCAN", "program": "dft", "energy_above_hull_meV_per_atom": 97, "magnetic_order": "none"}, "notes_on_the_results": {"notes": ["By Löwdin's projections, Sn1's valence shell holds 1.39 s and 2.59 p electrons, of which the p orbital along the axis of Vzz holds 0.77 electrons, and the two across it 0.91 each on average; Sn2's valence shell holds 1.50 s and 2.55 p electrons, of which the p orbital along the axis of Vzz holds 0.96 electrons, and the two across it 0.79 each on average; Sn3's valence shell holds 1.40 s and 2.52 p electrons, of which the p orbital along the axis of Vzz holds 0.75 electrons, and the two across it 0.88 each on average. These counts move charge from anions to cations, so they compare only between sites with like neighbours, and to about 0.03 electron. In our tests an imbalance of under 0.2 electron followed the gradient poorly. In a few test crystals an s electron was worth about +3.6 mm/s of shift, and a p electron −0.4."]}, "run_times": {"this_property": ["r²SCAN single point with electric field gradients, 2 runs (9 atoms): 15 s (720 k-points) and 59 s (1,600 k-points) on 16 vCPUs.", "r²SCAN single point (9 atoms, 432 k-points): 1.8 min on 4 vCPUs (Intel Xeon).", "Together these used 27 vCPU-minutes."]}}